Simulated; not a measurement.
{"material": "amorphous Hf₅₆Sc₃₃Si₁₁ oxynitride with 50% N", "nominal_atomic_percent": {"Hf": 22.69, "N": 29.74, "O": 29.74, "Sc": 13.37, "Si": 4.46}, "how_its_cells_were_made": "The learned potential PET-MAD-S 1.6 cooled 6 melts of about 100 atoms (starting temperature 4400 to 4500 K) at 96 to 290 K/ps, with its pressure corrected to DFT's, to 45% of their starting temperature, and then to 300 K in a few ps. VASP, in r²SCAN+rVV10 without spin, then relaxed each glass's atoms and volume at 0 K. Springs kept the hot anions from pairing. So fast a quench leaves more disorder than a real glass has, and the composition may really crystallise or unmix.", "cell": "Number 6 of 6. One cell's values scatter about the glass's.", "atoms_in_the_cell": {"Hf": 22, "N": 29, "O": 30, "Sc": 13, "Si": 5}, "structure": {"method": "A learned potential's quench, last relaxed in r²SCAN+rVV10 by our DFT code.", "cubic_cell_side_angstrom": 10.759, "positions_angstrom": {"Hf": [[7.41, 3.4, 4.62], [6.99, 8.81, 1.69], [7.36, 3.2, 7.76], [7.52, 0.31, 9.3], [10.16, 3.81, 6.18], [2.27, 1.68, 2.77], [7.56, 6.48, 6.93], [4.67, 10.38, 3.84], [1.81, 5.88, 6.2], [9.84, 0.77, 6.55], [9.24, 8.27, 10.22], [6.51, 6.19, 3.58], [7.41, 1.04, 1.76], [5.11, 8.94, 9.52], [9.64, 4.48, 1.64], [1.98, 0.24, 5.59], [2.03, 10.71, 8.7], [4.01, 6.65, 1.5], [5.21, 0.68, 6.87], [2.29, 2.89, 7.7], [1.49, 4.83, 3.35], [4.56, 5.81, 8.81]], "N": [[8.83, 6.98, 8.48], [8.74, 1.66, 7.99], [3.54, 0.01, 2.13], [0.22, 5.13, 5.02], [6.77, 2.69, 2.75], [0.03, 5.95, 2.41], [0.71, 10.2, 7.15], [6.2, 4.51, 9.03], [5.48, 2.74, 0.45], [3.66, 1.19, 4.64], [8.17, 4.54, 6.4], [2.49, 6.57, 4.31], [0.27, 3.1, 2.79], [4.17, 7.08, 10.34], [6.68, 10.34, 3.12], [8.23, 5.1, 3.49], [5.87, 7.21, 8.06], [9.26, 2.29, 4.99], [5.45, 9.78, 5.63], [2.44, 8.14, 1.92], [3.18, 1.0, 7.41], [0.69, 0.67, 4.02], [3.21, 9.99, 10.38], [0.07, 3.91, 0.06], [6.29, 10.39, 0.29], [0.72, 7.11, 7.38], [6.07, 10.15, 8.24], [3.63, 3.7, 9.16], [6.15, 2.39, 6.08]], "O": [[0.38, 8.41, 3.76], [8.84, 10.04, 5.83], [9.26, 0.95, 2.65], [7.67, 4.41, 0.81], [8.99, 9.74, 8.9], [5.88, 1.91, 8.76], [2.48, 5.31, 1.47], [9.61, 6.28, 0.12], [8.83, 7.5, 5.78], [7.95, 7.82, 3.27], [2.99, 4.04, 6.19], [5.71, 4.67, 4.62], [5.4, 7.75, 2.52], [0.74, 4.31, 7.68], [0.53, 8.29, 10.12], [3.02, 3.44, 3.38], [0.8, 2.1, 6.32], [3.37, 6.49, 7.38], [8.91, 4.16, 8.98], [6.27, 7.23, 5.35], [3.47, 9.01, 8.04], [1.65, 5.88, 9.8], [5.49, 5.16, 1.94], [2.71, 2.17, 0.88], [2.79, 9.28, 4.53], [1.15, 1.76, 9.14], [8.99, 9.29, 1.24], [7.2, 7.66, 10.73], [1.05, 10.45, 1.34], [8.48, 1.5, 0.04]], "Sc": [[10.5, 5.57, 8.99], [4.33, 3.24, 4.94], [9.97, 8.47, 7.18], [0.94, 6.73, 0.78], [4.34, 0.89, 0.48], [9.94, 2.47, 9.72], [2.08, 3.86, 0.0], [2.06, 7.62, 8.8], [9.63, 6.61, 4.01], [7.35, 9.11, 4.88], [10.42, 9.97, 2.61], [4.7, 8.05, 6.56], [7.7, 5.71, 9.98]], "Si": [[2.0, 8.06, 3.67], [6.3, 3.76, 1.51], [10.24, 1.86, 3.64], [2.53, 9.74, 1.19], [5.22, 3.2, 9.6]]}}, "density": {"method": "The volume that VASP's r²SCAN+rVV10 gave after the learned potential's quench.", "known_error": "It was 4% from the measured density (root mean square) in 45 oxide glasses and dense films.", "g_per_cm3": 7.38}, "thermal_conductivity": {"method": "Calculated by the harmonic theory of Allen and Feldman, in r²SCAN+rVV10 without spin, by our plane-wave PAW DFT code. That relaxed the cell's atoms again at its volume, to 0.003 eV/Å, and found its force constants by perturbation theory, at 500 eV and Γ. They were interpolated to 4×4×4 wavevectors, with the long-ranged forces of the Born charges. A mode's diffusivity sums its couplings to the others by the heat flux, and we gave that sum's delta function a Gaussian's standard deviation of 1.2 meV, which is four spacings of the lower half of the modes. The modes have Bose–Einstein statistics, and the structure is frozen at every temperature. Anharmonicity, the long free paths of sound waves, any electrons' heat and a film's interfaces are left out.", "known_error": "It usually reads low, and it failed its check on films. For about 55 bulk oxide glasses at room temperature, it gave a median 0.8 of the measured value, and 0.65 to 1.1 for eight in ten. About a quarter of those were measured as diffusivities, which we multiplied by our own heat capacities. For 19 oxide and nitride films the median was 0.8 too, but that range was 0.5 to 1.6, and it predicted the changes between one laboratory's films no better than assuming none. In–Zn and In–Ga–Zn oxides read 0.45 to 0.75, and no oxide of Hf or Zr could be checked. Other temperatures are nearly unchecked, and the cold values can be much lower still, as Si₃N₄'s was at 100 K.", "at_300_k_w_per_m_k": 0.793, "along_x_y_and_z_at_300_k_w_per_m_k": [0.766, 0.819, 0.794], "by_temperature_w_per_m_k": {"100 K": 0.376, "150 K": 0.527, "200 K": 0.644, "250 K": 0.73, "300 K": 0.793, "400 K": 0.873, "500 K": 0.919, "600 K": 0.946}}, "dielectric_response": {"method": "Perturbation theory in r²SCAN+rVV10 by our DFT code, on a shifted 2×2×2 mesh, with the ions' part from the harmonic modes at Γ. One soft mode can dominate that part in a cell.", "known_error": "These weren't themselves checked against measurements. In 356 oxide cells both constants were a median 2% above those of a method in VASP, whose static constant erred by about 25% against measured oxides. That one was 1.6 to 1.8 times too high for five of nine films with much La or Zr, and only 0.4 to 0.6 of the four highest measured constants, those of Nb₂O₅, SrTa₂O₆, LaLuO₃ and a bismuth borate.", "electronic_dielectric_constant": 5.53, "static_dielectric_constant": 24.1, "mean_born_charges_e": {"Hf": 4.75, "N": -3.19, "O": -2.62, "Sc": 3.8, "Si": 3.41}}, "notes_on_the_results": {"remarks": ["1 of the 6 melts showed Bragg peaks at first, and ended amorphous only when cooled again, faster."]}, "run_times": ["r²SCAN+rVV10 relaxation, perturbation theory with a field and Allen–Feldman sums in our DFT code (99 atoms): 715 s on 16 vCPUs (AMD EPYC)."]}